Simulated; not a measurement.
{"film": "amorphous In–Ga–Zn oxide (In:Ga:Zn = 3:2:1)", "defect": "one added H", "series": "Added H atoms in amorphous In–Ga–Zn oxide (In:Ga:Zn = 3:2:1), from site to site", "method": "Plane-wave PAW DFT in our DFT code, at the one k-point (¼, ¼, ¼) and at the film's own fixed lattice. r²SCAN found the structures, with the middle of a smooth cutoff at 330 eV in the searches and then at 540 eV. HSE06, DD-PBE0 and HISS are single points at those structures, at 510 eV. DD-PBE0 has 1/ε∞ = 0.267 of exact exchange, by the film's calculated ε∞, and HISS is a double range-separated hybrid. An even number of electrons was relaxed without spin, and then tested for a lower magnetic state in r²SCAN, but in the hybrids only at saddles with a narrow gap. \"HSE06, relaxed\" is no single point, but has each structure converged again in HSE06. At each charge DFT relaxed starting structures about the site, and for a full shell that stayed there a learned potential proposed more. The lowest form at the site was taken, which needn't be the lowest in the cell. Where hops were searched, it then settled, step by step, into any lower minimum that it reaches with its electrons kept, either over less than 0.2 eV or, if that minimum is no hop away, by a way no higher than its lowest hop. Values are for the settled form unless they say otherwise. H was searched throughout one sphere, of radius 3.5 Å about an O, so its forms lie at different places. At +1 it's a hydroxyl. At −1 it was searched as H⁻ on metal, and separately as a hydroxyl beside two electrons that metals trap within 4.2 Å of the H, and a level takes the lower of those in each method unless it says otherwise. That second search mostly began by drawing two metals together as the O between them made way. It had no learned potential, hops or settling, so how fast its form arises is unknown, and charge 0 wasn't started from it. A formation energy has the Fermi level at the conduction edge, counts O from ½O₂ and H from ½H₂ at rest, and has Kumagai and Oba's correction for a charge's images. A level (q/q′) is the Fermi level at which those charges tie. Levels are counted from the same method's conduction edge in the perfect cell, with its atoms at rest, so a negative one is in the gap and a positive one in the band. That edge is at Γ, from a 2×2×2 mesh. Electrons that spread over more than a quarter of the atoms are the band's, and give no value. Atoms' shares and charges, lengths and harmonic wavenumbers are r²SCAN's. A free energy adds the ideal gas and three modes for each atom that comes or goes, and no other change in the film's vibrations or edges. To see whether the glass itself had relaxed, each full shell's form was undone, with any missing O put back in the best of up to 25 holes. A form one hop away wasn't, and may include such a gain. It's the end of one of the lowest few hops, and others may end lower. In, Ga and Zn count as bonded to O within 2.65, 2.35 and 2.5 Å, and to H within 2.45, 2.2 and 2.25. A bond to O is broken or made if it passes that by 0.15 Å on both sides. Coordinates are in Å from the O, the vacant site, the H or the middle of two H.", "film's_making": "The film is modelled by 8 cubic, periodic and stoichiometric cells of 174 atoms, with no surface and no hydrogen of their own. A learned potential cooled each from a melt, at 10 K/ps from 1,900 to 700 K, at no pressure. r²SCAN relaxed the cells to zero pressure, though a cube keeps a shear stress of about 1 GPa, and aged them: it put a vacancy (neutral, and +2) or a proton at each O, or a hydride beside each metal atom, relaxed, undid that and relaxed again, and kept any form that was over 0.04 eV lower with no O–O or metal–metal bond. A wider search can still find lower ones. A sputtered or ALD film isn't made so, and its structure may differ.", "known_errors": "At 34 sites r²SCAN's search was repeated with twice the effort and another seed. Of their 60 forms, 49 kept their energy within 0.05 eV. Seven came out lower, by up to 0.4 eV (about 30% of r²SCAN's gap), and four higher, by up to 0.75. Forms in five compositions were relaxed again in cells eight times as large, in r²SCAN at the lower cutoff and with no new search. Some bare vacancies then gave their electrons to the band, and fell by 0.4 to 1.5 eV (30% of r²SCAN's gap or more), so the small cell can hold forms that a film wouldn't. They were all three neutral ones whose filled level lay within 0.3 eV of the conduction edge, three of 13 from there to 0.7, and seven of nine at +1 within 0.6, but none of 13 deeper forms. With electrons kept at the defect, 39 levels moved by 0.05 eV (root mean square; 4% of that gap), and 81 formation energies by 0.06, but 20 others, in which more than five atoms move over 0.5 Å, by 0.18 (15%). At the same structures, 16 r²SCAN levels differed in VASP by 0.04 eV, and 40 formation energies by 0.07 (root mean squares; 3 and 5% of the gap). From each method's conduction edge, 29 levels lay on average 0.57 eV higher in r²SCAN than in the RPA with G₀W₀'s edge, and 0.40 higher in HSE06 (19 and 14% of G₀W₀'s gap). DD-PBE0's and HISS's differed from the RPA's by 2 and 5% of it (root mean squares), though their gaps are 17% wider. Those tests were made before the hydroxyl was searched at −1. With about twice the starts its energy stayed within 0.05 eV at 17 of 24 sites, fell at six, by up to 0.3 eV (about 25% of r²SCAN's gap), and rose at one, by 0.4. A site then also starts from the whole cell's other minima, which lowered about one in eight, by a median of 0.3 eV and up to 1.2. Others may be missed by as much. In cells eight times as large, 20 forms with two electrons trapped beside one H were relaxed again too. Five of the nine whose filled level lay over r²SCAN's conduction edge or within 0.3 eV of it gave them to the band, but none of 11 deeper ones. With their electrons kept, their levels moved by 0.05 eV (root mean square; 3% of r²SCAN's gap). With the hydroxyl, 13 r²SCAN levels differed in VASP by 0.02 eV (2% of the gap), and 11 lay on average 0.57 eV over the RPA's, HSE06's 0.36 over, DD-PBE0's 0.04 under and HISS's 0.06 over (19, 12, 1 and 2% of G₀W₀'s gap). The correction for images puts its whole charge at the H, which by a model of two point charges lowers its level by about 0.02 eV.", "lab_check": "We found no measured thermodynamic level or formation energy of this defect in an amorphous film, so those and their trends with composition are unchecked. r²SCAN and HSE06 make H a shallow donor in crystalline ZnO, In₂O₃ and β-Ga₂O₃, as H or muonium is observed to be, while DD-PBE0 and HISS put its (+1/−1) level 0.3 eV under β-Ga₂O₃'s conduction edge. In dense amorphous InGaZnO₄ each method makes the lowest H⁺ stabler than the lowest H⁻ up to the conduction edge, in all eight cells, and in HSE06 no neutral atom was stable at any of 58 sites, as measured carriers and muons imply. A hydroxyl beside two trapped electrons, which was searched after that check, is stabler than the cell's lowest H⁺ at the edge in one of them in DD-PBE0 and HISS, and in none in r²SCAN or HSE06. With no bar set, H⁻'s filled level there (at the 50 or so sites where it stood out from the valence band) was on average 27% shallower in HSE06 than a measured state that grows with H but may be OH's, and 3 to 6% deeper in HISS and DD-PBE0. Five of hydrogen's harmonic wavenumbers in crystalline ZnO and In₂O₃ were 5.3% from measured ones in r²SCAN (root mean square, with the stretches' anharmonicity taken out), which just misses our bar of 5%. HSE06's gap of amorphous InGaZnO₄ is 21% under measured ones, and DD-PBE0's and HISS's are 8 to 9% over.", "cell": {"atoms": "In36 Ga24 Zn12 O102", "side_Å": 13.07, "film's_density_g/cm³": 6.15}, "site": "cell 1, site 157, an O that was chosen at random, apart from its cell's others", "cell's_gap_eV": {"r²SCAN": 1.32, "HSE06": 2.41, "DD-PBE0": 3.26, "HISS": 3.31, "HSE06, relaxed": 2.5}, "calculated_static_permittivity_in_the_correction": 14.0, "charges": [{"charge": "+1", "starting_structures": "58, of which 16 went to another place or bonding", "hydrogen_is": "a hydroxyl", "hydrogen": [{"nearest_O_Å": 1.019, "next_O_Å": 1.58, "between_those_O_Å": 2.6, "nearest_O's_metals": "Ga at 1.87 Å (4 O), In at 2.07 Å (6 O)", "Bader_charge_e": 0.64}], "from_the_chosen_site_Å": 2.67, "film's_change": {"furthest_move": "Ga by 1.33 Å", "move_over_0.5_Å": "1 Ga and 1 O", "bonds_broken": "1 In–O and 1 Ga–O", "bonds_made": "1 Ga–O"}, "atoms_within_3.5_Å_xyz": "H 0.00 0.00 0.00; O -0.97 -0.06 -0.30; O 1.54 -0.01 0.36; Ga -1.05 -0.21 -2.16; O -0.36 1.79 1.72; In -2.22 1.19 0.78; O 0.62 -1.03 -2.40; O 0.01 -2.74 0.43; In 2.47 0.37 -1.40; In 1.91 -1.94 1.10; O 0.44 -1.26 2.71; In 1.98 1.98 1.27; In -1.41 -2.06 1.82; Ga -0.06 0.49 3.14; O -2.00 -0.14 2.71", "H's_wavenumbers_cm⁻¹": [2671, 1301, 1031], "formation_energy_eV": {"r²SCAN": -1.24, "HSE06": -1.1, "DD-PBE0": -0.74, "HISS": -0.81, "HSE06, relaxed": -1.06}, "of_which_the_images'_correction_in_r²SCAN_eV": 0.08, "to_add_for_a_free_energy_eV": {"for its H, against 0.05 bar of H₂": {"100 °C": 0.43}}}, {"charge": "0", "searched_without": "any start from the hydroxyl beside trapped electrons, which with one electron may be a form too, and the lowest", "starting_structures": "2, of which 2 gave electrons to the conduction band", "no_form": "r²SCAN found none here, and the hybrids weren't tried."}, {"charge": "−1", "searched_as": "H⁻ on metal", "starting_structures": "45, of which 3 went to another place or bonding and 6 gave electrons to the conduction band", "hydrogen_is": "H on metal", "hydrogen": [{"nearest_O_Å": 2.561, "its_metals": "In at 1.73 Å (4 O)", "Bader_charge_e": -0.34}], "from_the_chosen_site_Å": 3.07, "film's_change": {"furthest_move": "O by 0.53 Å", "move_over_0.5_Å": "1 O", "bonds_broken": "1 In–O"}, "atoms_within_3.5_Å_xyz": "H 0.00 0.00 0.00; In -0.92 0.36 1.41; O -2.02 -0.35 -1.54; O 2.39 -1.17 0.62; O 0.96 0.83 2.46; O 0.20 1.59 -2.26; Zn 1.22 -2.53 -0.29; O 1.62 -1.41 -1.98; In 2.81 0.08 -1.20; Ga -1.47 0.93 -2.68; Ga -1.56 -2.04 -1.93; O -3.01 0.49 1.08; Ga 2.26 -0.45 2.30; O -1.56 -1.62 2.36; O -0.90 3.16 0.66; Zn -0.28 3.18 -1.20; O -0.46 -3.22 -1.06", "H's_wavenumbers_cm⁻¹": [1744, 669, 374], "highest_filled_Kohn–Sham_level_with_over_8%_on_H,_where_near_or_over_the_valence_edge_eV": {"r²SCAN": -1.03, "HSE06": -1.88, "DD-PBE0": -2.71, "HISS": -2.66, "HSE06, relaxed": -1.95}, "formation_energy_eV": {"r²SCAN": 0.91, "HSE06": 0.69, "DD-PBE0": 0.3, "HISS": 0.21, "HSE06, relaxed": 0.65}, "of_which_the_images'_correction_in_r²SCAN_eV": 0.11, "to_add_for_a_free_energy_eV": {"for its H, against 0.05 bar of H₂": {"100 °C": 0.28, "250 °C": 0.39}}}, {"charge": "−1", "searched_as": "a hydroxyl beside two trapped electrons", "starting_structures": "97, of which 34 gave electrons to the conduction band, 8 went to another place or bonding and 3 trapped their charge elsewhere in the film", "hydrogen_is": "a hydroxyl", "hydrogen": [{"nearest_O_Å": 0.973, "next_O_Å": 2.28, "between_those_O_Å": 3.15, "nearest_O's_metals": "Ga at 2.02 Å (5 O), Zn at 2.19 Å (5 O), In at 2.34 Å (4 O)", "Bader_charge_e": 0.6}], "trapped_electrons": {"of_the_highest_filled_level": "In with 4 O has 23% (and gains 0.61 e), In with 5 O has 17% (and gains 0.47 e)", "closest_of_those_metals": "In–In at 2.85 Å, against 3.43 in the perfect film"}, "from_the_chosen_site_Å": 3.26, "film's_change": {"furthest_move": "O by 2.96 Å", "move_over_0.5_Å": "2 O and 2 In", "bonds_broken": "5 In–O and 1 Zn–O", "bonds_made": "2 In–O, 1 Ga–O and 1 Zn–O"}, "atoms_within_3.5_Å_xyz": "H 0.00 0.00 0.00; O 0.19 -0.78 -0.55; O -0.41 2.24 0.11; Zn -0.17 -0.07 -2.59; Ga -1.21 -2.22 -0.66; O 2.48 0.26 0.93; In 2.14 -1.74 0.31; Ga 0.44 2.48 -1.48; O 1.52 1.12 -2.36; O -2.99 0.54 0.30; O -1.55 -2.35 1.19; O -1.84 -1.09 -2.20; O -0.65 -0.17 3.02; Zn -2.25 2.31 0.65; O -0.94 1.74 -2.63; In -2.47 -0.78 2.07", "H's_wavenumbers_cm⁻¹": [3624, 835, 781], "trapped_electrons'_Kohn–Sham_level_eV": {"r²SCAN": -0.45, "HSE06": -1.05, "DD-PBE0": -1.83, "HISS": -1.58, "HSE06, relaxed": -1.16}, "formation_energy_eV": {"r²SCAN": 0.13, "HSE06": -0.06, "DD-PBE0": -0.42, "HISS": -0.29, "HSE06, relaxed": -0.11}, "of_which_the_images'_correction_in_r²SCAN_eV": 0.09, "to_add_for_a_free_energy_eV": {"for its H, against 0.05 bar of H₂": {"100 °C": 0.44}}, "relaxed_at_+1,_in_r²SCAN_at_the_lower_cutoff": {"over_the_form_given_at_+1_eV": 1.62, "film's_furthest_atom_from_its_first_place_Å": 2.96}}], "level_(+1/−1)_from_the_conduction_edge_eV": {"r²SCAN": 0.68, "HSE06": 0.52, "DD-PBE0": 0.16, "HISS": 0.26, "HSE06, relaxed": 0.47}, "that_level_with_each_form_at_−1_eV": {"searched as H⁻ on metal": {"r²SCAN": 1.07, "HSE06": 0.89, "DD-PBE0": 0.52, "HISS": 0.51, "HSE06, relaxed": 0.86}, "searched as a hydroxyl beside two trapped electrons": {"r²SCAN": 0.68, "HSE06": 0.52, "DD-PBE0": 0.16, "HISS": 0.26, "HSE06, relaxed": 0.47}}, "stable_charge_at_the_conduction_edge,_before_any_hop": {"r²SCAN": "+1", "HSE06": "+1", "DD-PBE0": "+1", "HISS": "+1", "HSE06, relaxed": "+1"}, "those_methods_agree_on_it": true, "notes": ["At charge +1, the film doesn't go back once the defect is undone, but in r²SCAN stays 0.08 eV over where it began.", "In the second form at −1, the film doesn't go back once the defect is undone, but in r²SCAN stays 1.74 eV over where it began."], "note_on_the_runs": "A run of rough relaxations has up to four, with the time of all and the steps of the longest.", "run_times": ["rough r²SCAN relaxations of a search, in our DFT code, 29 runs (174 to 175 atoms): 49 to 642 s each on 8 vCPUs (AMD EPYC, Intel Xeon).", "relaxations with a learned potential, and not DFT, 2 runs (175 atoms): 6 to 7 s each on one shared H100.", "rough r²SCAN relaxations of a search, in our DFT code, 30 runs (174 to 175 atoms): 78 to 2,691 s each on 4 vCPUs (AMD EPYC, Intel Xeon).", "r²SCAN relaxation and single point, in our DFT code, 5 runs (174 to 175 atoms): 292 to 722 s each on 8 vCPUs (AMD EPYC, Intel Xeon).", "single points in HSE06, DD-PBE0, HISS, with the search for lower states, in our DFT code, 2 runs (175 atoms): 43 to 47 s each on one H100.", "HSE06 relaxation and single point, in our DFT code, 2 runs (175 atoms): 25 to 26 s each on one H100.", "r²SCAN force constants by finite differences, in our DFT code, 3 runs (175 atoms): 214 to 815 s each on 8 vCPUs (AMD EPYC, Intel Xeon).", "the molecule H₂ in each method, in our DFT code (2 atoms): 179 s on 8 vCPUs (AMD EPYC).", "single points in HSE06, DD-PBE0, HISS, with the search for lower states, in our DFT code (175 atoms): 927 s on 16 vCPUs (AMD EPYC).", "HSE06 relaxation and single point, in our DFT code (175 atoms): 420 s on 16 vCPUs (AMD EPYC).", "rough r²SCAN relaxations of a search, in our DFT code (174 atoms): 8 s on one H200.", "r²SCAN relaxation and single point, in our DFT code (174 atoms): 12 s on one H200.", "single points in HSE06, DD-PBE0, HISS, with the search for lower states, in our DFT code (174 atoms): 38 s on one H200.", "HSE06 relaxation and single point, in our DFT code (174 atoms): 20 s on one H200.", "single points in r²SCAN, HSE06, DD-PBE0, HISS, with the search for lower states, in our DFT code (174 atoms): 121 s on one H200.", "single points in HSE06, with the search for lower states, in our DFT code (174 atoms): 51 s on one H200."]}